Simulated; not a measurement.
{"formula": "YbRe2", "space_group": "P6_3/mmc", "property": "magnetic moments under pressure", "method": {"name": "r²SCAN, from cells of slightly less and more volume with the shape and atoms relaxed, at 0 K", "program": "dft", "known_error": "In our tests of r²SCAN on three strongly magnetic metals, the net moment's fall with pressure was within 12% of the measured one in two of them, but three times too small in YFe₂, and in 29 crystals whose d ln m/d ln V was 1 or more, another meta-GGA found no magnetic order in half, and typically differed by a factor of two in the rest."}, "notes": ["The values leave out spin–orbit coupling.", "The remaining notes are on the crystal's structure and ground state.", "r²SCAN binds trivalent Yb too weakly, by about 0.6 eV for each Yb atom beyond its usual error, and divalent YbCl₂ by 0.4, in our tests against measurement. It also puts Yb's filled 4f levels too high, which narrows the gap of a compound of divalent Yb or closes it."], "caution": "The crystal's structure or ground state is in some doubt; see the notes after the results.", "structure": {"cell": {"a": 5.362, "c": 8.69}, "sites": [["Yb", "4f", "1/3", "2/3", 0.0623], ["Re", "2a", 0, 0, 0], ["Re", "6h", 0.8289, 0.6578, 0.25]], "relaxed_in": "r²SCAN", "starting_structure": "a calculated one from the Materials Project"}, "values": {"log_moment_slope_with_log_volume": 2.63, "hydrostatic_bulk_modulus_GPa": 209}, "ground_state": {"method": "r²SCAN", "program": "dft", "energy_above_hull_meV_per_atom": 0, "magnetic_order": "antiferromagnetic", "kind_of_order_is_decided_in_this_method": false}, "notes_on_the_results": {"notes": ["With 2% less and more volume (steps of 0.02 in ln V), and the shape and atoms relaxed, in the same magnetic order, the pressure changes by +4.35 and −3.99 GPa, which is a bulk modulus of 209 GPa. Each 1% of volume changes a by 0.32% and c by 0.36%.", "The integral of the spin density's size, which is 0.10 μB per atom, changes by −5.92% when squeezed and by +4.59% when stretched, so d ln m/d ln V is 2.63.", "The remaining notes are on the crystal's structure and ground state.", "The magnetic order is undecided, since the lowest states are too close to rank with confidence. Only some starts reach its moments, and DFT often gives such a metal moments that the real one lacks, so this one's may not be real.", "Spin–orbit coupling takes the ground state's density of states at the Fermi level from 1.16 to 1.84 per eV per atom. So large a change may come from a sharp peak, and is then unreliable."]}, "run_times": {"this_property": ["r²SCAN relaxation in a fixed cell, 5 runs (12 atoms, 486 k-points, spin-polarised): from 3.1 min to 11 min (both of those: 3 steps) on 16 vCPUs (AMD EPYC), summing to 27 min.", "r²SCAN relaxation in a fixed cell, with its SCF unconverged (12 atoms, 486 k-points, spin-polarised): 3.0 min on 16 vCPUs (AMD EPYC).", "Together these used 8.0 vCPU-hours."]}}